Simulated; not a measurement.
{"formula": "RhPt3Al4", "space_group": "R3", "property": "electric field gradients and quadrupole couplings", "method": {"name": "r²SCAN", "program": "dft", "known_error": "These runs use's own PAW data, which differ from the ground state's."}, "notes": ["The gradients are for atoms at rest. Vzz is the tensor's principal value of largest size. A coupling is the size of eQVzz/h, for the isotope's tabulated quadrupole moment Q (Stone, IAEA, INDC(NDS)-0833, 2021). A site's number counts its element's sites in the structure's order.", "Spin–orbit coupling is left out, which can move the gradients at and beside Pt. In our tests it moved some heavy elements' by next to nothing, and Bi's in Bi₂Se₃ by over half.", "We haven't compared a gradient at Pt with measurement, so the known error doesn't cover it."], "caution": "Some of these results are doubtful; see the notes after them.", "structure": {"cell": {"a": 6.87, "c": 8.413}, "sites": [["Rh", "3a", 0, 0, 0], ["Pt", "9b", 0.035, 0.7693, 0.4675], ["Al", "3a", 0, 0, 0.6985], ["Al", "9b", 0.1065, 0.3952, 0.8996]], "relaxed_in": "r²SCAN", "starting_structure": "a calculated one from the Open Quantum Materials Database"}, "values": {"sites": {"Rh": {"Vzz_1e21_V_per_m2": 3.09, "asymmetry": 0.0}, "Pt": {"Vzz_1e21_V_per_m2": 5.19, "asymmetry": 0.57, "Vzz_axis": "at 67° to its shortest bond (to Al)"}, "Al1": {"Vzz_1e21_V_per_m2": -1.89, "asymmetry": 0.0, "isotope": "27Al", "quadrupole_coupling_size_MHz": 6.71, "highest_NQR_line_MHz": 2.01}, "Al2": {"Vzz_1e21_V_per_m2": -1.52, "asymmetry": 0.51, "isotope": "27Al", "quadrupole_coupling_size_MHz": 5.38, "highest_NQR_line_MHz": 1.54}}}, "ground_state": {"method": "r²SCAN", "program": "dft", "energy_above_hull_meV_per_atom": 52, "magnetic_order": "none"}, "notes_on_the_results": {"notes": ["By Löwdin's projections in the DFT code, Pt's d orbitals hold 9.05 electrons, and dxy + dx²−y² − (dxz + dyz)/2 − dz² is +0.02, with z along the axis of Vzz. These counts move charge from anions to cations, so they compare only between sites with like neighbours, and to about 0.03 electron. A positive imbalance makes Vzz more positive, but uneven p orbitals, which aren't counted, often outweigh it.", "The gradient at Pt is what is left of large parts that cancel.", "At Rh, Al1 and Al2, a coarser mesh of k-points may change the gradient by up to a quarter, or by 0.04 × 10²¹ V/m² where it is small."]}, "run_times": {"this_property": ["r²SCAN single point with electric field gradients (8 atoms, 3,456 k-points): 2.0 min on 4 vCPUs (Intel Xeon).", "r²SCAN single point with electric field gradients on a coarser k-mesh as a check (8 atoms, 2,000 k-points): 92 s on 4 vCPUs (Intel Xeon).", "r²SCAN single point (8 atoms, 686 k-points): 25 s on 4 vCPUs (AMD EPYC).", "Together these used 16 vCPU-minutes."]}}